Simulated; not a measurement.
{"formula": "Na5Nd4Si4O16F", "space_group": "I-4", "property": "large polarons", "method": {"name": "r²SCAN, by Fröhlich's model and Feynman's solution of it, from the band masses, the Born charges and the vibrations at Γ", "program": "our DFT code", "known_error": "In our tests on six simple semiconductors and halides, the electrons' coupling lay within 20% of the value that follows from measurements in five (listed by Devreese, arXiv:cond-mat/0004497) and was half of it in CuCl (whose measured phonon we took from memory), and holes, edges of d or f bands and compounds of Pb, Bi or Po weren't tested; none of those tests used our PAW files with 4f in the core."}, "notes": ["With 4f held in the core, the band edges are those of the other electrons, and the real crystal may have a 4f level between them.", "Masses are in electron masses, at the polar phonons' energy from each band edge, and α is the Fröhlich coupling. The model leaves out short-range forces, which can trap a carrier whatever its α.", "Here k is in the reciprocal vectors of the cell that is given.", "The remaining notes are on the crystal's structure and ground state.", "Nd is calculated as trivalent, with its 4f electrons held in the core, so their moment and levels are left out. Its PAW file is pslibrary's, regenerated with an added f projector that was set by agreement with VASP.", "The gap in r²SCAN is usually too narrow, but the 4f levels that are left out, above all Pr's and Tb's, can really lie inside a wide gap, and make the real one narrower still."], "caution": "Some of these results are doubtful; see the notes after them.", "values": {"electron_frohlich_coupling": 3.07, "electron_polaron_binding_meV": 167, "electron_polaron_mass_m_e": 1.0, "hole_frohlich_coupling": 14.0, "hole_polaron_binding_meV": null, "hole_polaron_mass_m_e": null, "mean_longitudinal_polar_phonon_meV": 52}, "structure": {"cell": {"a": 11.922, "c": 5.483}, "sites": [["Na", "2a", 0, 0, 0], ["Na", "8g", 0.0887, 0.3944, 0.4849], ["Nd", "8g", 0.1171, 0.8159, 0.4788], ["Si", "8g", 0.1016, 0.2476, 0.9905], ["O", "8g", 0.0362, 0.2155, 0.7396], ["O", "8g", 0.0464, 0.184, 0.2231], ["O", "8g", 0.106, 0.3835, 0.0293], ["O", "8g", 0.2021, 0.7697, 0.0532], ["F", "2b", 0, 0, 0.5]], "relaxed_in": "r²SCAN", "starting_structure": "a calculated one from the Materials Project"}, "ground_state": {"method": "r²SCAN", "program": "our DFT code", "energy_above_hull_meV_per_atom": 0, "magnetic_order_without_4f_moments": "none"}, "notes_on_the_results": {"notes": ["ε∞ is 3.00 and ε₀ is 12.3, and 1/ε∞ − 1/ε₀, as a mean over directions, is 0.250. The longitudinal polar modes that screen most lie between 27 and 125 meV. One mean stands for them only roughly.", "Electrons, at Γ: the conductivity mass is 0.52, and α uses ⟨√m⟩² = 0.52. Summed over the polar modes, α is 3.07, and with a mean phonon of 52 meV the length √(ħ/2mω) is 11.8 Å. The polaron is bound by 167 meV, and its mass is 1.0.", "Holes, at a point near k = (0, 0, 0.17): the conductivity mass is 9.9, and α uses ⟨√m⟩² = 11. Summed over the polar modes, α is 13.95, and with a mean phonon of 52 meV the length √(ħ/2mω) is 2.6 Å. The polaron is bound by 1230 meV, and its mass is 6400. The polaron's binding and mass count as no value, since so strongly coupled a carrier may well trap itself and hop, which a large polaron's model doesn't describe."]}, "run_times": {"this_property": ["Our DFT code, r²SCAN DFPT Γ-point phonons, permittivity and Born charges with their ground state (30 atoms, 24 k-points): 16 min on 16 vCPUs (AMD EPYC).", "Our DFT code, r²SCAN single point with band energies, 2 runs (30 atoms, 24 k-points): 24 s (bands at 49 k-points) and 42 s (bands at 98 k-points) on 16 vCPUs (AMD EPYC).", "Together these used 4.6 vCPU-hours."]}}